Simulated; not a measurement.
{"formula": "BaAlPaO5", "space_group": "C2/c", "property": "Bader charges", "method": {"name": "r²SCAN, with Bader's analysis of the density", "program": "our DFT code", "known_error": "In our tests on over 100 crystals, our DFT code's and VASP's mean charges of an element differed by 0.01 e in the median, and by about 0.3 e at most, in perchlorates, where our DFT code's match a calculation with all the electrons."}, "notes": ["Sites are numbered by element in the order of the structure's list, and are given only where an element's atoms differ by 0.05 e or more.", "A Bader charge is not an oxidation state: in a salt it's usually smaller, and in an alloy it also counts how the atoms share the space.", "Our own script averages the atoms' charges, and gives any maximum of the density on a bond between two like atoms of a non-metal or metalloid to those atoms.", "The values leave out spin–orbit coupling.", "The remaining notes are on the crystal's structure and ground state.", "Few compounds of Pa have been made, so a missing competing phase is likelier than usual.", "Where empty 5f levels set the gap, that in r²SCAN can be far narrower than a hybrid functional's, and we haven't tested it against measurement.", "With spin–orbit coupling a gap in r²SCAN is usually too narrow, so it needn't be nearer the real one than the gap without."], "values": {"mean_charges_e": {"Ba": 1.62, "Al": 2.55, "Pa": 2.99, "O": -1.43}, "charges_of_unlike_sites_e": {"O1": -1.25, "O2": -1.48, "O3": -1.47}, "mean_basin_volumes_Å3": {"Ba": 24.9, "Al": 3.8, "Pa": 15.7, "O": 17.1}}, "structure": {"cell": {"a": 7.257, "b": 9.788, "c": 7.955, "beta": 113.18}, "sites": [["Ba", "4e", 0, 0.3387, 0.25], ["Al", "4e", 0, 0.6868, 0.25], ["Pa", "4a", 0, 0, 0], ["O", "4e", 0, 0.0758, 0.25], ["O", "8f", 0.092, 0.2062, 0.6174], ["O", "8f", 0.1879, 0.427, 0.8966]], "relaxed_in": "r²SCAN", "starting_structure": "a calculated one from the Alexandria database"}, "ground_state": {"method": "r²SCAN", "program": "our DFT code", "energy_above_hull_meV_per_atom": 63, "magnetic_order": "none"}, "run_times": {"this_property": ["Our DFT code, r²SCAN single point with Bader charges (16 atoms, 180 k-points): 9 s on 16 vCPUs (AMD EPYC)."]}}